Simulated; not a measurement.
{"formula": "Rb2AgAmBr6", "space_group": "C2/m", "property": "effective masses", "method": {"name": "r²SCAN+rVV10 without spin–orbit coupling or phonons, as the bare bands' conductivity masses, averaged over each edge's carriers at 300 K", "program": "The DFT code and BoltzTraP2 26.3.1", "known_error": "We have no test on magnets or on bands as narrow as its electrons', whose masses depend strongly on the functional, and whose real carriers often hop as small polarons."}, "notes": ["A carrier's mass is the harmonic mean over directions.", "The distance to the next band is the least at one k-point, among the states within 0.1 eV of the edge.", "A density-of-states mass is that of one band with both spins which would hold as many carriers.", "The moments are held in their order, which a real crystal may have lost at 300 K. Another order, even of nearly the same energy, can halve or double a heavy mass.", "In reality an actinide's 5f bands are much changed by spin–orbit coupling and by correlation, which are left out, so the figures for any edge that is made of them are only a rough guide.", "Coordinates of k are in the reciprocal axes of the conventional cell.", "The remaining notes are on the crystal's structure and ground state.", "Nearly all the compounds of Am from which the hull is built are copies of like elements' compounds, so a missing competing phase is likelier than usual.", "A partly filled 5f shell has several states in r²SCAN, and a calculation can end in one that is up to 0.1 eV per atom above the lowest, with another gap and another ranking of the magnetic orders. An order of the 5f electrons can distort a crystal far more here than it really does: in our tests it strained a cubic one by 3.5%. In our tests against measurement, r²SCAN bound trivalent americium too weakly, by about 0.8 eV for each Am atom, and tetravalent by 0.4. So it can make americium divalent where it really isn't.", "The ground state's moments on americium are the spins alone, without the orbital moments that spin–orbit coupling brings. In trivalent americium, the usual kind, the orbital moment cancels the spin, so americium may really have no moment.", "r²SCAN puts the filled 5f levels of americium too high and the empty ones too low, so the real gap may be much wider than r²SCAN's, as it was by 1.5 to 2 eV in our tests of three dioxides.", "The ground state's two gaps alone don't show whether spin–orbit coupling has inverted the bands.", "r²SCAN+rVV10 can choose the wrong magnetic order, or give one to a crystal that really has none."], "caution": "Some of these results are doubtful; see the notes after them.", "values": {"electron_mass_mₑ": 4.0, "electron_masses_by_direction_mₑ": {"at 16° from a": 2.1, "along b": 5.1, "at 16° from the normal to the ab plane": 12}, "electron_density_of_states_mass_mₑ": 3.4, "effective_density_of_conduction_states_at_300_K_per_cm3": 1.6e+20, "conduction_bottom_at": "zone-boundary point k = (1, 0, 0)", "distance_to_the_next_conduction_band_of_its_spin_eV": 2.89, "distance_to_the_conduction_bottom_of_the_other_spin_eV": 2.7, "hole_mass_mₑ": 1.0, "hole_masses_by_direction_mₑ": {"along b": 0.63, "at 2° from c": 0.9, "at 2° from the normal to the bc plane": 5.7}, "hole_density_of_states_mass_mₑ": 1.8, "effective_density_of_valence_states_at_300_K_per_cm3": 6e+19, "valence_top_at": "zone-boundary point k = (1, 0, −0.5)", "distance_to_the_next_valence_band_of_its_spin_eV": 0.05, "distance_to_the_valence_top_of_the_other_spin_eV": 0.62}, "structure": {"cell": {"a": 13.36, "b": 7.833, "c": 8.035, "beta": 125.54}, "sites": [["Rb", "4i", 0.2492, 0, 0.7393], ["Ag", "2a", 0, 0, 0], ["Am", "2d", 0, 0.5, 0.5], ["Br", "4i", 0.2493, 0, 0.1604], ["Br", "8j", 0.045, 0.2451, 0.2966]], "relaxed_in": "r²SCAN+rVV10", "starting_structure": "a guess, made by putting other elements into another crystal's structure, with its cell estimated from like compounds, by learned potentials and a fit to DFT's volumes"}, "ground_state": {"method": "r²SCAN+rVV10", "program": "dft", "energy_above_hull_meV_per_atom": 42, "magnetic_order": "ferromagnetic", "kind_of_order_is_decided_in_this_method": false}, "notes_on_the_results": {"notes": ["HSE06 puts the conduction bottom at zone-boundary point k = (1, 0, −0.5), so the electrons' masses may differ from these.", "The gap of these bands, 0.21 eV, is well under HSE06's, 1.92, so their edges may be other states than the real ones, or have other shapes.", "The remaining notes are on the crystal's structure and ground state.", "The crystal's relaxation began in space group Fm-3m with 10 atoms in the primitive cell, and didn't keep that symmetry.", "The magnetic order is undecided, since an order that lay near or below parallel spins in rougher runs has no final run on this structure."]}, "run_times": {"this_property": ["r²SCAN+rVV10 single point with band energies, 7 runs (10 atoms, 5×5×5 k-mesh, spin-polarised): from 62 s (bands at 1 k-point) to 2.6 min (bands at 320 k-points) on 16 vCPUs (Intel Xeon), summing to 13 min.", "BoltzTraP2, band interpolation and Boltzmann transport (10 atoms, 3 bands, 625 irreducible k-points): 21 s on 4 vCPUs (AMD EPYC).", "Together these used 3.4 vCPU-hours."]}}